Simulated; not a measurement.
{"material": "amorphous SiO₂/largely crystalline HfO₂ with an oxide layer of 50% In and 50% Na", "family": "dipole layers between amorphous silica and largely crystalline hafnia", "design": {"dopant": "Na", "codopant": "In", "share": 50}, "added_cations_1e14_per_cm2": {"In": 3.63, "Na": 3.63}, "method": "Learned potentials made this structure. NEP89 quenched the two films, and PET-MAD relaxed them, and then, with every mass set to 25 u, melted the middle of the stack at 5000 K, held it at 3200 K for 4.5 ps, cooled it to 1400 K in 9 ps and then to 100 K, and relaxed it. r²SCAN at 500 eV (PAW, Γ point, dipole correction) then relaxed it for up to 12 steps, towards 0.12 eV/Å. Atoms tagged 0 stayed where the potentials put them, and those tagged 2 moved as one body. The undoped stacks' and crystalline oxides' values were calculated beforehand in the DFT code, with the same PAW files. A threshold shift is the vacuum step of a blank, which is the same stack with a layer of HfO₂, less this stack's.", "check_against_measurements": "This method missed its check: for six elements, differences between mean shifts were 0.32 V off, where 0.25 was allowed and predicting no change gives 0.44. That supports a large change's direction, and not its size. The other quantities are unchecked. No measured shift was compared for In. No measured shift was compared for Na.", "limits": "There is no silicon channel, gate metal or fixed charge, and the layer was put at the interface by hand. The potentials have no explicit long-range electrostatics. PET-MAD's energies favour large dipoles more than r²SCAN's do, so it probably exaggerates differences between layers. The slab's free faces can set its gap. The melt's height is fixed by an assumed volume for each oxide, which the added thickness mostly repeats.", "note": "This is one small glass. Its step scatters from glass to glass by 0.6 to 1.2 V, depending on the layer, so only the mean of many is a prediction. A state's shares are as the DFT code divides it among the atoms, and another division would give other shares.", "zero_of_the_shifts": "The blank only adds HfO₂ to HfO₂, which should shift nothing, yet its vacuum step lies 0.26 ± 0.05 V from that of the stack with no layer, for an unknown cause. So the zero of these shifts is unsure by about that much, and those from the blank were mostly more negative than the measured ones.", "threshold_shift_of_all_cells_V": {"mean": -0.918, "standard_error": 0.085, "cells": 128, "mean_from_the_stack_with_no_layer": -0.653}, "r2SCAN": {"vacuum_step_hafnia_less_silica_eV": 0.008, "slab_gap_eV": 2.57, "highest_filled_state_shares": {"Si": 0.0, "O": 0.96, "Hf": 0.04, "In": 0.0, "Na": 0.0}, "lowest_empty_state_shares": {"Si": 0.06, "O": 0.51, "Hf": 0.01, "In": 0.41, "Na": 0.01}, "threshold_shift_V": -1.381, "largest_force_left_eV_per_angstrom": 1.082, "dopants": {"In": {"effective_coordination_number": 4.0, "oxygen_bond_angstrom": 2.104, "share_of_its_oxygens_on_Si": 0.47, "share_of_its_oxygens_on_Hf": 0.65}, "Na": {"effective_coordination_number": 4.95, "oxygen_bond_angstrom": 2.453, "share_of_its_oxygens_on_Si": 0.76, "share_of_its_oxygens_on_Hf": 0.43}}, "Si_O_Si_bridges": 41, "oxygens_on_one_Si": 14, "O_O_bonds": 0}, "structure_from_the_learned_potentials": {"cell_angstrom": [10.5, 10.5, 29.0], "elements": "Si Si Si O Si O Si O O O O Si Si Si Si O O Si O Si Si O O Si O Si O O Si O O Si O Si O Si Si O Si Si Si O O O O O O O O Si O O O O Si O O O O O O O O O O O O O O O O O O Hf Hf O O O O O O O O O Hf O O O O O O O O Hf O O O Hf O Hf O O Hf O Hf Hf Hf O O O Hf O O Hf Hf O O Hf O O Hf Hf O O O Hf Hf O O Hf Hf O Hf O O O O Hf Hf O O Hf O O O In O Na In In Na O O Na Na O O In O O", "tags": "1011110001110111010111011010011010000100011100000101010010010000010101112111121121112221222121112212112211222222221122221121211112112121121212211111111111111111", "positions_angstrom": [[3.479, 7.067, 11.293], [4.583, 10.281, 6.395], [7.152, 7.062, 11.116], [0.23, 8.63, 10.502], [9.338, 9.056, 13.675], [8.081, 3.957, 10.392], [7.96, 3.932, 8.781], [3.571, 0.845, 5.637], [2.392, 4.998, 7.899], [5.972, 3.323, 12.033], [6.046, 7.024, 9.903], [6.542, 8.588, 13.53], [2.43, 1.911, 6.154], [1.371, 4.59, 14.895], [3.433, 10.199, 11.499], [3.149, 0.46, 10.079], [4.439, 0.126, 7.998], [1.276, 2.568, 12.566], [9.932, 1.533, 7.653], [7.384, 4.174, 11.869], [9.116, 1.044, 11.667], [4.025, 8.642, 11.17], [4.771, 2.489, 9.176], [1.042, 8.527, 11.923], [8.522, 4.036, 12.956], [3.667, 1.329, 8.799], [3.289, 6.405, 9.824], [2.744, 3.464, 5.726], [8.448, 7.494, 6.952], [8.068, 8.073, 13.908], [1.952, 9.842, 12.11], [3.612, 7.319, 6.682], [4.197, 5.851, 12.075], [7.721, 10.218, 6.213], [0.664, 5.128, 6.033], [2.115, 6.365, 8.73], [6.062, 6.389, 8.42], [1.623, 1.463, 13.679], [2.249, 4.91, 6.274], [8.604, 1.15, 8.507], [9.87, 1.815, 6.049], [2.387, 2.876, 11.43], [8.709, 6.994, 10.589], [6.944, 5.75, 11.981], [9.361, 3.34, 5.712], [0.924, 1.578, 5.585], [7.606, 2.42, 8.322], [9.434, 7.773, 8.23], [8.337, 8.736, 5.911], [9.995, 7.444, 9.683], [4.711, 6.505, 7.56], [1.043, 3.984, 13.362], [7.852, 10.403, 7.826], [9.371, 10.132, 12.446], [9.651, 4.77, 6.456], [9.295, 4.494, 8.028], [0.654, 6.326, 9.438], [6.132, 10.405, 5.868], [3.072, 6.178, 5.626], [5.324, 7.761, 14.09], [4.128, 8.732, 6.096], [7.008, 7.414, 7.646], [8.808, 6.131, 6.121], [6.715, 4.896, 8.41], [2.352, 7.602, 7.692], [0.04, 8.063, 13.131], [8.712, 0.802, 5.47], [1.987, 7.219, 11.909], [2.51, 1.845, 7.781], [8.896, 0.778, 10.05], [6.737, 8.444, 11.85], [10.365, 2.057, 11.846], [8.718, 1.7, 23.457], [4.594, 6.806, 18.435], [3.003, 9.776, 16.9], [1.89, 9.342, 15.371], [9.662, 1.748, 15.371], [8.688, 3.451, 21.502], [9.883, 3.763, 17.714], [10.353, 5.039, 15.305], [1.033, 8.686, 23.53], [3.969, 0.82, 16.081], [7.269, 4.062, 18.145], [2.693, 6.538, 18.538], [4.842, 5.189, 21.986], [8.721, 8.693, 23.466], [8.685, 10.44, 21.51], [7.651, 6.818, 18.472], [5.962, 3.442, 21.69], [3.472, 1.693, 23.469], [8.691, 6.951, 21.501], [2.251, 3.098, 18.763], [0.718, 6.945, 21.701], [5.86, 3.513, 19.323], [4.876, 4.162, 14.56], [10.5, 5.363, 19.874], [3.473, 8.684, 23.457], [7.432, 6.942, 23.083], [0.006, 1.613, 19.889], [10.098, 5.197, 21.988], [6.534, 10.14, 13.999], [3.47, 0.55, 18.621], [7.426, 3.446, 23.083], [3.439, 6.922, 21.509], [7.866, 8.31, 19.605], [8.835, 5.41, 17.449], [10.098, 8.692, 21.999], [3.432, 10.446, 21.512], [3.433, 3.433, 21.503], [3.471, 5.18, 23.463], [10.098, 1.694, 21.995], [1.031, 1.695, 23.525], [1.028, 5.194, 23.521], [7.429, 10.444, 23.091], [0.741, 0.59, 15.218], [9.866, 8.534, 19.858], [0.71, 3.444, 21.704], [2.183, 10.44, 23.1], [6.282, 8.69, 23.514], [0.711, 10.442, 21.717], [3.046, 2.319, 17.096], [0.872, 7.191, 19.088], [6.277, 5.193, 23.512], [7.268, 9.88, 18.487], [8.718, 5.201, 23.453], [5.981, 4.128, 16.158], [0.462, 3.48, 19.283], [2.248, 5.945, 14.757], [5.528, 1.613, 19.877], [2.181, 6.936, 23.093], [6.092, 1.487, 13.41], [1.724, 9.01, 18.539], [4.841, 1.694, 21.992], [5.063, 5.873, 16.776], [6.279, 1.699, 23.516], [6.801, 2.407, 15.054], [5.52, 8.495, 19.926], [4.849, 8.688, 21.99], [5.369, 10.245, 19.001], [5.957, 10.443, 21.706], [1.464, 0.894, 17.079], [2.182, 3.44, 23.091], [5.964, 6.938, 21.692], [5.051, 5.262, 19.799], [7.693, 1.503, 12.262], [8.889, 3.489, 14.88], [10.302, 6.823, 17.528], [10.048, 5.736, 12.855], [4.204, 3.592, 10.99], [1.538, 0.315, 19.477], [0.689, 7.462, 15.539], [4.609, 8.753, 17.59], [2.084, 3.464, 15.8], [7.947, 0.371, 16.186], [5.958, 9.617, 9.758], [4.875, 3.136, 17.598], [9.736, 9.665, 15.078], [4.235, 6.054, 14.277], [4.496, 0.594, 12.321], [7.763, 5.055, 15.781]]}, "structure_after_r2SCAN": {"cell_angstrom": [10.5, 10.5, 29.0], "elements": "Si Si Si O Si O Si O O O O Si Si Si Si O O Si O Si Si O O Si O Si O O Si O O Si O Si O Si Si O Si Si Si O O O O O O O O Si O O O O Si O O O O O O O O O O O O O O O O O O Hf Hf O O O O O O O O O Hf O O O O O O O O Hf O O O Hf O Hf O O Hf O Hf Hf Hf O O O Hf O O Hf Hf O O Hf O O Hf Hf O O O Hf Hf O O Hf Hf O Hf O O O O Hf Hf O O Hf O O O In O Na In In Na O O Na Na O O In O O", "tags": "1011110001110111010111011010011010000100011100000101010010010000010101112111121121112221222121112212112211222222221122221121211112112121121212211111111111111111", "positions_angstrom": [[3.557, 7.06, 11.259], [4.583, 10.281, 6.395], [7.198, 7.02, 11.12], [0.274, 8.637, 10.402], [9.519, 9.125, 13.63], [8.054, 3.94, 10.379], [7.96, 3.932, 8.781], [3.571, 0.845, 5.637], [2.392, 4.998, 7.899], [5.961, 3.35, 12.098], [6.08, 6.964, 9.93], [6.726, 8.646, 13.539], [2.43, 1.911, 6.154], [1.625, 4.743, 14.528], [3.482, 10.185, 11.469], [3.131, 0.472, 10.075], [4.439, 0.126, 7.998], [1.336, 2.72, 12.231], [9.932, 1.533, 7.653], [7.413, 4.119, 11.879], [9.081, 1.122, 11.668], [4.088, 8.636, 11.14], [4.771, 2.489, 9.176], [1.107, 8.507, 11.802], [8.639, 4.018, 12.858], [3.667, 1.329, 8.799], [3.321, 6.384, 9.799], [2.744, 3.464, 5.726], [8.448, 7.494, 6.952], [8.241, 8.202, 14.025], [1.985, 9.826, 12.063], [3.612, 7.319, 6.682], [4.304, 5.856, 12.039], [7.721, 10.218, 6.213], [0.664, 5.128, 6.033], [2.115, 6.365, 8.73], [6.062, 6.389, 8.42], [1.964, 1.656, 13.26], [2.249, 4.91, 6.274], [8.604, 1.15, 8.507], [9.87, 1.815, 6.049], [2.352, 3.107, 11.038], [8.755, 6.942, 10.588], [7.021, 5.73, 12.035], [9.361, 3.34, 5.712], [0.924, 1.578, 5.585], [7.606, 2.42, 8.322], [9.434, 7.773, 8.23], [8.337, 8.736, 5.911], [10.009, 7.416, 9.664], [4.711, 6.505, 7.56], [1.089, 4.123, 13.062], [7.852, 10.403, 7.826], [9.448, 10.208, 12.416], [9.651, 4.77, 6.456], [9.295, 4.494, 8.028], [0.658, 6.298, 9.423], [6.132, 10.405, 5.868], [3.072, 6.178, 5.626], [5.475, 7.828, 14.034], [4.128, 8.732, 6.096], [7.008, 7.414, 7.646], [8.808, 6.131, 6.121], [6.715, 4.896, 8.41], [2.352, 7.602, 7.692], [0.093, 8.06, 12.992], [8.712, 0.802, 5.47], [2.043, 7.207, 11.815], [2.51, 1.845, 7.781], [8.838, 0.772, 10.056], [6.917, 8.428, 11.87], [10.383, 2.107, 11.72], [9.527, 1.935, 23.053], [5.278, 7.074, 18.073], [3.789, 10.002, 16.296], [2.494, 9.491, 14.934], [10.2, 1.816, 15.177], [9.496, 3.685, 21.099], [10.445, 3.969, 17.428], [10.656, 5.229, 15.042], [1.842, 8.921, 23.127], [4.655, 1.119, 15.194], [7.839, 4.247, 17.773], [3.405, 6.79, 18.153], [5.651, 5.423, 21.583], [9.53, 8.927, 23.063], [9.494, 10.674, 21.107], [8.345, 7.048, 18.101], [6.771, 3.676, 21.287], [4.281, 1.927, 23.065], [9.499, 7.185, 21.097], [2.871, 3.204, 18.107], [1.526, 7.179, 21.298], [6.458, 3.715, 18.996], [5.069, 4.038, 14.68], [11.348, 5.614, 19.481], [4.282, 8.918, 23.053], [8.24, 7.176, 22.679], [0.78, 1.831, 19.464], [10.906, 5.431, 21.584], [6.685, 10.194, 13.968], [4.315, 0.835, 17.88], [8.235, 3.68, 22.679], [4.247, 7.156, 21.105], [8.605, 8.498, 19.269], [9.476, 5.621, 17.025], [10.907, 8.926, 21.596], [4.241, 10.68, 21.108], [4.242, 3.667, 21.099], [4.28, 5.414, 23.059], [10.907, 1.928, 21.591], [1.84, 1.929, 23.121], [1.837, 5.429, 23.117], [8.238, 10.678, 22.687], [1.259, 0.666, 14.816], [10.606, 8.751, 19.42], [1.519, 3.678, 21.301], [2.991, 10.674, 22.696], [7.091, 8.924, 23.111], [1.52, 10.676, 21.313], [3.75, 2.666, 16.364], [1.585, 7.452, 18.652], [7.086, 5.427, 23.108], [7.943, 10.073, 18.199], [9.527, 5.435, 23.05], [6.565, 4.304, 15.98], [1.188, 3.711, 18.875], [2.547, 6.053, 14.436], [6.197, 1.801, 19.503], [2.99, 7.17, 22.69], [5.997, 1.534, 13.658], [2.469, 9.296, 18.004], [5.65, 1.928, 21.589], [5.578, 6.061, 16.378], [7.088, 1.933, 23.112], [7.235, 2.514, 15.008], [6.111, 8.655, 19.506], [5.658, 8.922, 21.586], [6.042, 10.435, 18.647], [6.766, 10.677, 21.302], [2.271, 1.093, 16.483], [2.991, 3.674, 22.688], [6.772, 7.173, 21.288], [5.785, 5.539, 19.408], [7.672, 1.551, 12.284], [9.254, 3.477, 14.697], [11.003, 7.001, 17.132], [9.884, 5.869, 12.812], [4.276, 3.657, 10.905], [2.349, 0.681, 18.814], [1.225, 7.716, 15.166], [5.343, 8.991, 17.124], [2.315, 3.591, 15.372], [8.58, 0.503, 16.112], [6.253, 10.175, 10.353], [5.436, 3.336, 17.362], [10.232, 9.748, 14.908], [4.556, 6.019, 14.243], [4.612, 0.547, 12.224], [8.24, 5.249, 15.464]]}, "run_times": ["melt and quench of 2 cells with the learned potential PET-MAD, 64 runs (160 atoms): 1,886 to 6,805 s each on 4 vCPUs (AMD EPYC, Intel Xeon).", "r²SCAN relaxation, 128 runs (160 atoms): 115 to 591 s each on 16 vCPUs (AMD EPYC, Intel Xeon).", "HSE06 single point, 4 runs (160 atoms): 429 to 851 s each on 16 vCPUs (AMD EPYC, Intel Xeon)."]}